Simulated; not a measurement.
{"formula": "Cs4SrMg3F12", "space_group": "R-3m", "property": "refractive index and optical absorption", "method": {"name": "r²SCAN by independent particles, moved to HSE06's gap, without excitons, local fields, phonons or spin–orbit coupling", "program": "dft", "known_error": "In our tests on 54 crystals with direct gaps over 1.2 eV, it missed the refractive index measured below the gap by 3% on average, while Abbe numbers were about a quarter too high, and absorption near the edge was often only half the measured."}, "notes": ["The onsets rest on HSE06's gap, which is too narrow in such halides, and leave out excitons, which lower a real edge and so take back part of that error. In our tests on five, that gap lay from 1.5 eV under the measured edge of absorption to 0.3 above it.", "The remaining notes are on the crystal's structure and ground state.", "The gap of a halide in r²SCAN is typically 25 to 35% too narrow, by our tests."], "structure": {"cell": {"a": 6.321, "c": 30.443}, "sites": [["Cs", "6c", 0, 0, 0.1323], ["Cs", "6c", 0, 0, 0.2821], ["Sr", "3a", 0, 0, 0], ["Mg", "3b", 0, 0, 0.5], ["Mg", "6c", 0, 0, 0.4111], ["F", "18h", 0.1373, 0.8627, 0.4575], ["F", "18h", 0.1527, 0.8473, 0.6221]], "relaxed_in": "r²SCAN", "starting_structure": "a guess, made by putting other elements into another crystal's structure, and relaxing or resizing it with learned potentials"}, "values": {"refractive_index_at_long_wavelengths": 1.48, "electronic_permittivity": 2.18, "refractive_index_at_589_nm": 1.49, "refractive_index_at_589_nm_by_polarisation": {"across c": 1.49, "along c": 1.48}, "birefringence_at_long_wavelengths": 0.003, "birefringence_at_589_nm": 0.003, "abbe_number": 95, "onset_of_direct_absorption_at_1_per_μm_eV": 9.12, "onset_above_band_gap_eV": 0.16, "onset_of_direct_absorption_at_10_per_μm_eV": 9.99, "direct_absorption_at_589_nm_per_μm": 0, "efficiency_of_an_ideal_solar_cell_0.5_μm_thick_by_direct_absorption_percent": 0.0}, "ground_state": {"method": "r²SCAN", "program": "dft", "energy_above_hull_meV_per_atom": 0, "magnetic_order": "none"}, "notes_on_the_results": {"notes": ["Every transition is moved up by 1.23 eV, which makes the least direct gap 8.96 eV, as in HSE06. That is also its band gap.", "The transition across r²SCAN's least direct gap, at Γ, is forbidden or nearly so: its Kane energy 2|p|²/m is under 0.01 eV. The first transition at that point whose mean Kane energy is 1 eV or more lies 0.12 eV higher.", "Some polarisation reaches 1 per μm at 9.10 eV, and at 9.29 eV all of them do, a spread of 0.19 eV. By axis, it is first reached at 9.10 eV across c and 9.29 eV along c.", "Up to 16 eV, the mean ε₂, smoothed by 0.1 eV, has peaks of 2.8 at 11.6 eV and 5.2 at 15.5 eV."]}, "run_times": {"this_property": ["HSE06 single point with band energies (20 atoms, 25 k-points, bands at 3 k-points): 29 s on 16 vCPUs (Intel Xeon).", "r²SCAN single point with independent-particle optics (20 atoms, 49 k-points, 171 bands, k·p interpolation between the k-points): 96 s on 4 vCPUs (Intel Xeon).", "r²SCAN single point with independent-particle optics (20 atoms, 49 k-points, 1 k-point for the optics, 61 empty bands): 22 s on 4 vCPUs (Intel Xeon).", "Together these used 16 vCPU-minutes."]}}